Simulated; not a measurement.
{"property": "capture of carriers at a defect's level", "host": "SiGe, ordered as zinc blende (the real alloy is random)", "formula": "SiGe", "space_group": "F-43m", "defect": "a vacancy of Ge next to an interstitial F", "symbol": "v_Ge–F_i", "level": "(-1/-2)", "series": ["Capture at the levels of v_Ge–F_i in SiGe, ordered as zinc blende (the real alloy is random)", "Capture at the (-1/-2) level of v_Ge in SiGe, ordered as zinc blende (the real alloy is random), alone and with a neighbouring defect", "Capture at the (-1/-2) level of F_i in SiGe, ordered as zinc blende (the real alloy is random), alone and with a neighbouring defect"], "method": "Every value is calculated by DFT, and not measured, in our plane-wave PAW DFT code. Each is under its method's name: the screened hybrid HSE06; DD-r²SCAN, which is r²SCAN with a share of 1/ε∞ = 0.081 of unscreened exact exchange; the middle-range hybrid HISS; or plain r²SCAN, whose gap is too narrow. The cell has 216 sites, on r²SCAN's lattice, with a shifted 2×2×2 k-mesh and smooth cutoffs centred on 510 eV (HSE06 and HISS) and 570 eV (DD-r²SCAN and r²SCAN). The defect's runs and the band edges take large frozen cores for Ge. Each charge's start came from a search of many sites, shapes and spins in r²SCAN and HSE06, on an earlier build. HSE06 relaxed those starts. To find two states that a downhill path joins, one charge's structure is then given the other charge and relaxed. Each method relaxed both states at those spins, and followed each along the line through the minima, with closed shells kept unpolarised. Lower electronic states were searched for at both minima's structures, and not at the other points. The points take a looser SCF tolerance than the default, which moved a test's energy by under 0.2 meV. Where the carrier leaves its orbital on the defect, the difference of the two curves is extended as a straight line. Levels have Kumagai and Oba's correction (Phys. Rev. B 89, 195205), and count from that method's own band edges. Cross-sections follow Alkauskas, Yan and Van de Walle (Phys. Rev. B 90, 075202), on each method's anharmonic curves. All take HSE06's electron–phonon coupling with the bands within 26 meV of the edge, uncorrected for the cell's charge, and a point charge's Sommerfeld factor at HSE06's harmonic mean mass. That analysis is by our own code. There is no spin–orbit coupling, dispersion term, vibrational entropy or narrowing of the gap by vibrations.", "lab_check": {"result": "This kind missed most of the marks that were set before it was compared with measurements. Only its levels passed. The figures are HSE06's, mostly for Si, Ge and GaN, and no gate oxide or silicon nitride was checked.", "levels": "Passed in HSE06 and DD-r²SCAN, and missed in the other two. 55 of 57 were found, and missed by 0.13 eV on average (10% of the gap), and by up to 0.67. DD-r²SCAN's missed by 0.13, HISS's by 0.18 and r²SCAN's by 0.28. Differences within a host missed by 0.14 eV, which is 90% of their mean size, though those over 0.2 eV had the right sign in 93% of pairs. The only three in oxides (Ga₂O₃ and ZnO) were all about 0.4 eV too shallow (34 to 71% of their depth). HSE06's gaps of GaN and AlN are 8% too narrow, and the other hybrids' 5 to 16% too wide. Oxides' gaps may be further off.", "relaxation_energies": "Missed. 20 were too large by 0.17 eV on average (53% of the measured mean), as an offset and not a factor, and the other hybrids' were larger still. In GaN about 0.07 eV of that comes from how the measured ones are defined. Changes within a host were good to 28%, and those over 0.1 eV had the right sign in 96% of pairs. Ten phonon energies were 37% too low, largely as they leave out the ions beyond the cell.", "light": "Missed. All 16 energies were too low, by 0.45 eV on average (17%; DD-r²SCAN's missed by 12% and HISS's by 11%) and by up to 1.3 in ZnO, though changes over 0.2 eV within a host all had the right sign. Ten widths in GaN were within 11% on average, but their order was unreliable.", "cross_sections": "Missed badly. 30 of 44 got a value. The 16 that release under three times their relaxation energy were off by a median factor of 10, and by up to 10⁵. The other 14 were off by a median factor of about 6,000, and by up to 10¹⁰ or more, nearly all too low, as were all 7 at attractive centres.", "barriers": "Missed. The cross-sections' own had a value for only 11, which missed by 0.02 eV on average, or as much as their size. Of the 16 classical barriers on the curves, 8 were under 0.1 eV, and the rest were 0.12 to 2.3 eV. So a high barrier or a small cross-section here doesn't show that the real capture is slow."}, "known_error": "A random sample, of 69 levels of 25 defects, was repeated in HSE06 in a cell about twice as large, at one k-point. In gaps over 2 eV the levels moved by 0.3% of the gap on average, the relaxation energies by 1.5% of their mean and the barriers by 5% of theirs. In narrower gaps those were 1.3%, 7% and 27%, the last mostly in a few cases. Cross-sections typically moved under twofold, but at worst by over 10⁵ (in Ge). By the later, fuller set of those repeats, about one in nine distances between the minima, and one in seven Huang–Rhys factors, moved by 10% or more. Searching 26 crossings in all coordinates changed their barriers by about 20% of their mean, and lowered 5 by over 0.1 eV. In a small cell, VASP's HSE06 repeated 172 sums of the two relaxation energies to 0.3% of their mean in the wider gaps, and to 0.5% in the narrower. In one more it ended in another electronic state, and was 55% higher. A barrier that rests on an extended curve is rough. Searching 61 defects again, with three times the random moves, found a lower state at 7 of their 183 stable charges (4%).", "definitions": "Q is the mass-weighted distance along the straight line from the higher charge's minimum (x = 0) to the lower's (x = 1). A charge's relaxation energy is its energy at the other's structure above its own minimum. Its phonon energy is from the cell's curvature along Q about that minimum, and its Huang–Rhys factor counts the phonons in its relaxation. A barrier on the curves is the least classical energy at which the two states meet, with the carrier at its band's edge. Tunnelling or a crossing off the line can make a real activation energy far lower, and a repulsive centre's field adds to it. Marcus's is (released − λ)²/4λ, for the mean relaxation energy λ, where the two are within twofold. A capture is inverted if it releases more than the final charge's relaxation energy. Light's energies are vertical ones, between the level and that band's edge. They're given where they lie in the gap and both charges keep the carrier on the defect, and don't show that it glows. A width is at half height, for a Gaussian. It takes one vibration along the line for all those in the cell, and so is narrower than they would give wherever soft and stiff ones both take part. A cross-section is for direct capture by many phonons alone, into one final structure, and is the coefficient over √(3kT/m), with the density-of-states mass. It leaves out capture through excited or hydrogen-like states, other vibrations, Auger capture and light, so a real one can be far larger. The carrier is taken to be in its band, though many oxides trap holes by themselves. A host's atom between the sites, with an empty site beside it, has sometimes just swung aside by about 1 Å, with its bonds whole. A small v is a vacancy.", "notes_with_values_in_HSE06_unless_they_name_another_method": ["Some of these results are doubtful; see the notes after them."], "band_gap_eV": {"HSE06": 1.09, "DD-r²SCAN": 1.1, "HISS": 1.35, "r²SCAN": 0.77}, "level_above_valence_band_eV": {"HSE06": 1.03, "DD-r²SCAN": 1.0, "HISS": 1.28, "r²SCAN": 0.81}, "distance_between_the_minima_u½Å": {"HSE06": 2.83, "DD-r²SCAN": 3.35, "HISS": 3.39, "r²SCAN": 2.51}, "longest_move_of_an_atom_Å": {"HSE06": 0.16, "DD-r²SCAN": 0.37, "HISS": 0.37, "r²SCAN": 0.13}, "states": [{"charge": -1, "net_spin_μB": 2, "structure_in_HSE06": "One Si lies 0.33 Å from a 4-fold site of Ge, with 1 F at 1.62 Å and 3 Si at 2.34 Å. One F lies between the sites, with 1 Si at 1.62 Å. A 4-fold site of Si is empty, 2.73 Å from the Si and 1.12 Å from the F. Those two atoms are 1.62 Å apart.", "relaxation_energy_eV": {"HSE06": 0.17, "DD-r²SCAN": 0.15, "HISS": 0.17, "r²SCAN": 0.14}, "phonon_energy_meV": {"HSE06": 13, "DD-r²SCAN": 10, "HISS": 10, "r²SCAN": 14}, "Huang_Rhys_factor": {"HSE06": 13.0, "DD-r²SCAN": 15.0, "HISS": 17.0, "r²SCAN": 10.0}}, {"charge": -2, "net_spin_μB": 1, "structure_in_HSE06": "One Si lies 0.38 Å from a 4-fold site of Ge, with 1 F at 1.61 Å and 3 Si at 2.34 Å. One F lies between the sites, with 1 Si at 1.61 Å. A 4-fold site of Si is empty, 2.78 Å from the Si and 1.18 Å from the F. Those two atoms are 1.61 Å apart.", "relaxation_is_a_rough_one_from_an_extended_curve_in": "r²SCAN", "relaxation_energy_eV": {"HSE06": 0.15, "DD-r²SCAN": 0.17, "HISS": 0.2, "r²SCAN": 0.12}, "phonon_energy_meV": {"HSE06": 13, "DD-r²SCAN": 12, "HISS": 13, "r²SCAN": 13}, "Huang_Rhys_factor": {"HSE06": 12.0, "DD-r²SCAN": 13.0, "HISS": 15.0, "r²SCAN": 9.2}}], "electron_capture": {"reaction": "v_Ge–F_i(-1) + e⁻ → v_Ge–F_i(-2)", "centre": "repulsive", "energy_released_eV": {"HSE06": 0.06, "DD-r²SCAN": 0.09, "HISS": 0.07, "r²SCAN": -0.04}, "barrier_on_the_curves_eV": {"HSE06": 0.01, "DD-r²SCAN": 0.01, "HISS": 0.02, "r²SCAN": 0.06}, "Marcus's_barrier_eV": {"HSE06": 0.01, "DD-r²SCAN": 0.01, "HISS": 0.02, "r²SCAN": 0.05}, "absorbed_light_that_frees_the_carrier_eV": {"HSE06": 0.24, "DD-r²SCAN": 0.24, "HISS": 0.23, "r²SCAN": 0.1}, "direct_multiphonon_cross_section_at_300_K_cm²": {"HSE06": 8.2e-17, "r²SCAN": 3.8e-18}, "in_HSE06": {"coupling_eV_per_u½Å": 0.0087, "coupling_taken_at": "v_Ge–F_i(-2)", "Sommerfeld_factor_at_300_K": 0.045, "coefficient_at_300_K_cm³_per_s": 1.7e-09, "cross_section_cm²": {"150 K": 3.1e-17, "450 K": 1.1e-16}, "its_activation_energy_near_300_K_eV": 0.03}}, "hole_capture": {"reaction": "v_Ge–F_i(-2) + h⁺ → v_Ge–F_i(-1)", "centre": "attractive", "energy_released_eV": {"HSE06": 1.03, "DD-r²SCAN": 1.0, "HISS": 1.28, "r²SCAN": 0.81}, "barrier_rests_on_an_extended_curve_in": "HSE06, HISS and r²SCAN", "barrier_on_the_curves_eV": {"HSE06": 1.33, "DD-r²SCAN": "not found, as too few points count", "HISS": "over 2.5", "r²SCAN": 1.1}, "Marcus's_barrier_eV": {"HSE06": 1.15, "DD-r²SCAN": 1.16, "HISS": 1.64, "r²SCAN": 0.93}, "emitted_light_eV": {"HSE06": 0.85, "DD-r²SCAN": 0.86, "HISS": 1.12, "r²SCAN": 0.68}, "its_width_at_0_K_eV": {"HSE06": 0.12, "DD-r²SCAN": 0.09, "HISS": 0.1, "r²SCAN": 0.1}, "doubts_on_the_cross_section": "In HSE06 the capture releases over three times its relaxation energy, where one vibration gives far too little, and other routes usually take over. An attractive centre often captures much faster through its hydrogen-like states.", "direct_multiphonon_cross_section_at_300_K_cm²": {"HSE06": "under 1e-24", "r²SCAN": "under 1e-24"}, "in_HSE06": {"coupling_eV_per_u½Å": 0.011, "coupling_taken_at": "v_Ge–F_i(-1)", "Sommerfeld_factor_at_300_K": 11.0}}, "agreement_between_methods": {"the_level_lies": {"in the gap's upper half": "HSE06, DD-r²SCAN and HISS", "outside the gap": "r²SCAN"}, "the_lower_barrier_on_the_curves_is": {"the electron's": "HSE06, HISS and r²SCAN"}, "the_electron's_capture_is": {"not inverted": "HSE06, DD-r²SCAN, HISS and r²SCAN"}, "the_hole's_capture_is": {"inverted": "HSE06, DD-r²SCAN, HISS and r²SCAN"}, "range_of_λ_among_the_hybrids_as_percent_of_its_mean": 17}, "atoms_in_HSE06": {"orbital_that_takes_the_carrier": "By Löwdin's projections at x = 0.5 and one k-point, which can make like atoms differ, it has 33% on Ge3 (mostly p), 10% on Ge1 (mostly p) and 8% on Ge2 (mostly p), and 16% on the half of the atoms that is furthest from the defect.", "bonds_and_near_distances_that_change_most_Å_from_-1_to_-2": ["Ge1–Si5 2.420 → 2.466", "Si6–Ge2 2.420 → 2.463", "Si6–Ge5 2.416 → 2.434", "Ge4–Si5 2.416 → 2.434", "Si7–Ge6 2.416 → 2.399", "Si8–Ge7 2.415 → 2.400"], "columns": "atom | place at x = 0, in Å from the defect's middle | move to x = 1, in Å | moments at x = 0 and 1, in μB", "nearest_atoms": ["Si1 | -0.84 0.84 0.84 | -0.04 0.03 0.02 | 0.00 0.00", "F1 | 0.10 -0.10 -0.09 | -0.08 0.06 -0.04 | 0.04 0.02", "Ge1 | 2.07 0.46 -2.07 | -0.13 -0.09 -0.02 | 0.31 0.19", "Ge2 | -0.47 -2.07 -2.08 | 0.08 0.12 -0.03 | 0.31 0.22", "Ge3 | 2.08 -2.07 0.47 | -0.09 0.08 -0.06 | 0.32 0.02", "Si2 | -2.09 -0.70 2.08 | 0.01 0.00 0.01 | 0.00 0.00", "Si3 | 0.70 2.09 2.08 | 0.01 -0.01 0.01 | 0.00 0.00", "Si4 | -2.08 2.08 -0.70 | -0.02 0.02 0.00 | 0.00 0.00", "Si5 | 3.46 1.96 -0.78 | -0.06 -0.07 -0.03 | 0.05 0.06", "Si6 | -1.96 -3.46 -0.78 | 0.07 0.06 -0.02 | 0.05 0.06", "Si7 | 0.77 -3.46 1.96 | 0.07 0.01 0.00 | 0.05 0.01", "Si8 | 3.46 -0.77 1.96 | -0.01 -0.07 0.00 | 0.05 0.01", "Ge4 | 4.87 3.39 -2.12 | -0.04 -0.04 0.01 | 0.03 0.03", "Ge5 | -3.39 -4.87 -2.12 | 0.04 0.04 0.01 | 0.03 0.03", "Ge6 | 2.11 -4.87 3.39 | 0.00 -0.01 0.02 | 0.03 0.00", "Ge7 | 4.87 -2.11 3.39 | 0.01 0.00 0.02 | 0.03 0.00"]}, "curves_in_HSE06": {"columns": "x | Q in u½Å | the cell's energy in eV above its own minimum, of v_Ge–F_i(-1) | of v_Ge–F_i(-2). Brackets mark a point that the curve leaves out, as one charge's electrons are changing their state there or before it, and a dash one that wasn't obtained.", "points": ["-3.92 | -11.08 | 2.580 | –", "-2.85 | -8.06 | 1.393 | –", "-1.86 | -5.26 | 0.598 | –", "-0.89 | -2.53 | 0.139 | (0.348)", "0.00 | 0.00 | 0.000 | 0.151", "0.25 | 0.71 | 0.011 | 0.087", "0.50 | 1.42 | 0.044 | 0.039", "0.75 | 2.12 | 0.098 | 0.010", "1.00 | 2.83 | 0.175 | 0.000", "1.94 | 5.48 | 0.652 | 0.152", "2.83 | 8.02 | (1.374) | 0.634", "3.64 | 10.31 | (2.278) | 1.457", "4.37 | 12.36 | – | 2.689"]}, "host_crystal": {"primitive_cell_Å": ["2.7734 -2.7734 0.0000", "-2.7734 0.0000 -2.7734", "2.7734 2.7734 0.0000"], "supercell_matrix": [[3, 6, 3], [3, 0, 3], [3, 0, -3]], "nearest_image_Å": 16.6, "means_over_directions_in_HSE06": {"optical_permittivity": 12.37, "static_permittivity": 12.4}, "masses_of_one_band_and_valley_in_HSE06": {"electron": {"density_of_states": 0.33, "harmonic_mean": 0.26}, "hole": {"density_of_states": 0.46, "harmonic_mean": 0.16}}}, "notes_on_the_results": {"notes_with_values_in_HSE06_unless_they_name_another_method": ["v_Ge–F_i(-1) has parallel spins that are shared among several atoms, which a hybrid's single determinant may favour too much.", "In r²SCAN the search's lowest v_Ge–F_i(-1) had a net spin of 0 μB, but that method's values here are at HSE06's spin.", "In DD-r²SCAN and HISS an atom ended over 0.25 Å from its start, so the values are for another structure than HSE06's.", "In DD-r²SCAN and HISS the carrier changes its orbital on the defect between the minima. The curves keep to one orbital, so barriers beyond that change are less sure.", "In r²SCAN the level lies outside the gap, so one of the two charges would give up its carrier to a band."]}, "run_times": ["HSE06 relaxation and search for lower electronic states in our DFT code, 3 runs (216 atoms): 60 to 80 s each on one H200.", "HSE06 in our DFT code: both charges' relaxations, the points of both curves, and the searches for lower electronic states (216 atoms): 689 s on one H200.", "HSE06 relaxation of the perfect supercell, and band edges in the primitive cell, in our DFT code (216 atoms): 23 s on one H200.", "HSE06 electron–phonon couplings with the band edges in our DFT code (216 atoms): 701 s on one H200.", "DD-r²SCAN in our DFT code: both charges' relaxations, the points of both curves, and the searches for lower electronic states (216 atoms): 1,289 s on one H200.", "DD-r²SCAN relaxation of the perfect supercell, and band edges in the primitive cell, in our DFT code (216 atoms): 24 s on one H200.", "HISS in our DFT code: both charges' relaxations, the points of both curves, and the searches for lower electronic states (216 atoms): 946 s on one H200.", "HISS relaxation of the perfect supercell, and band edges in the primitive cell, in our DFT code (216 atoms): 33 s on one H100.", "r²SCAN in our DFT code: both charges' relaxations, the points of both curves, and the searches for lower electronic states (216 atoms): 3,377 s on 32 vCPUs (AMD EPYC).", "r²SCAN relaxation of the perfect supercell, and band edges in the primitive cell, in our DFT code (216 atoms): 63 s on 32 vCPUs (AMD EPYC)."]}